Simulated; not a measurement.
{"formula": "SrIr6SiAs3", "space_group": "P-6m2", "property": "plasma frequency and Fermi velocity", "method": {"name": "r²SCAN", "program": "The DFT code and BoltzTraP2 26.3.1", "known_error": "In our tests on 28 metals, its plasma frequencies missed the measured ones by 13% in the median and were mostly too high, most of all in the magnets Fe and FeSn, at 1.7 and 2.6 times the measured."}, "notes": ["BoltzTraP2 interpolated the bands from 629 irreducible k-points. The sums over the Fermi surface are at 300 K, without spin–orbit coupling. The plasma frequency is Drude's, unscreened. All electrons are taken to have one mean free path λ, which isn't calculated. Correlations that make electrons heavier are left out."], "structure": {"cell": {"a": 7.18, "c": 3.88}, "sites": [["Sr", "1a", 0, 0, 0], ["Ir", "3j", 0.5303, 0.4697, 0], ["Ir", "3k", 0.2048, 0.7952, 0.5], ["Si", "1c", "1/3", "2/3", 0], ["As", "3k", 0.8101, 0.1899, 0.5]], "relaxed_in": "r²SCAN", "starting_structure": "a calculated one from the Open Quantum Materials Database"}, "values": {"plasma_frequency_eV": 3.03, "rms_fermi_velocity_1e5_m_per_s": 3.82, "resistivity_times_mean_free_path_1e-16_ohm_m2": 21.5, "lowest_plasma_frequency_eV": 2.42, "highest_plasma_frequency_eV": 3.29, "resistivity_times_mean_free_path_along_best_axis_1e-16_ohm_m2": 18.3, "resistivity_times_mean_free_path_along_worst_axis_1e-16_ohm_m2": 32.9}, "ground_state": {"method": "r²SCAN", "program": "dft", "energy_above_hull_meV_per_atom": 64, "magnetic_order": "none"}, "notes_on_the_results": {"notes": ["The plasma frequency is 3.29 eV in the ab plane and 2.42 along c, with a root mean square of 3.03. On their own k-mesh, these sums have 0.38 states per eV and atom at the Fermi level.", "The resistivity times λ is 18.3 × 10⁻¹⁶ Ω m² in the ab plane and 32.9 along c, with a harmonic mean of 21.5."]}, "run_times": {"this_property": ["r²SCAN single point with band energies (11 atoms, 360 k-points, bands at 56 k-points): 38 s on 4 vCPUs (AMD EPYC).", "r²SCAN single point with band energies, 6 runs (11 atoms, 360 k-points): from 14 s (bands at 108 k-points) to 44 s (bands at 320 k-points) on 16 vCPUs, summing to 2.8 min.", "BoltzTraP2, band interpolation and Boltzmann transport, 4 runs (11 atoms, 5 bands): from 2 s (56 irreducible k-points) to 6 s (629 irreducible k-points) on 4 vCPUs (Intel Xeon), summing to 14 s.", "Together these used 48 vCPU-minutes."]}}